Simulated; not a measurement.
{"formula": "ZnMn3O7", "space_group": "R-3", "property": "magnetocrystalline anisotropy and orbital moments", "method": {"name": "r²SCAN with spin–orbit coupling, in the projected form, by second variation, without the spins' canting", "program": "dft", "known_error": "On insulators with first-row d³ or high-spin d⁵ ions in our tests, it missed the measured anisotropy by up to 0.35 meV per magnetic atom. On eight of those in the DFT code, second variation missed by up to 0.13 meV, which was half of that crystal's measured value, and gave the wrong sign for one with a tiny anisotropy. r²SCAN has no unique form for spins that can tilt. On 60 random magnets with small cells, in the DFT code but with older PAW data and coarser k-meshes, the spin–orbit part in its multicollinear form, which we trust less, differed from the projected form's by a median of 21%, and had the other sign for 6."}, "notes": ["The anisotropy field is 2K/M, the magnetic hardness is √(K/μ₀M²), and the bound on the energy product is for a coercivity as large as that field.", "The anisotropy is for 0 K, and includes the dipolar energy. We haven't tested the orbital moments against measurements.", "An element's sites are numbered as they come in the structure.", "The remaining notes are on the crystal's structure and ground state.", "In our tests on oxides, the gap in r²SCAN with a U missed measured ones by 0.5 eV on average, and was about as often too wide as too narrow.", "r²SCAN+U can choose the wrong magnetic order, or give one to a crystal that really has none."], "caution": "Some of these results are doubtful; see the notes after them.", "structure": {"cell": {"a": 7.561, "c": 14.25}, "sites": [["Zn", "6c", 0, 0, 0.1269], ["Mn", "18f", 0.0496, 0.2446, 0.6653], ["O", "6c", 0, 0, 0.2641], ["O", "18f", 0.0446, 0.2379, 0.4002], ["O", "18f", 0.0533, 0.2585, 0.9276]], "relaxed_in": "r²SCAN+U (U = 1.7 eV on Mn)", "starting_structure": "a calculated one from the Materials Project"}, "values": {"anisotropy_constant_MJ_per_m3": 0.29, "anisotropy_energy_meV_per_magnetic_atom": 0.07, "easy_axis": "c", "direction_is_clear_of_the_known_error": false, "anisotropy_field_T": 0.81, "magnetic_hardness_parameter": 0.67, "bound_on_the_energy_product_kJ_per_m3": 158, "spin_magnetisation_T": 0.89, "orbital_moments_μB": {"spins along c": {"Mn": -0.014, "O2": 0.003, "O3": 0.003}, "spins along a": {"Mn": -0.013, "O2": 0.003, "O3": 0.003}}}, "ground_state": {"method": "r²SCAN+U", "program": "dft", "energy_above_hull_meV_per_atom": 20, "magnetic_order": "ferromagnetic"}, "notes_on_the_results": {"notes": ["Spin–orbit coupling is added to the collinear state by second variation. In r²SCAN the spin moments within atomic spheres are Mn 2.51, O2 0.03, O3 0.05 μB. This calculation leaves out the U, so its moments and gap differ from the ground state's. Without spin–orbit coupling, and on a rough k-mesh, the gap is about 2.1 eV.", "The easy axis comes out as c. Spins at right angles to it, along a, cost 0.070 meV per magnetic atom more, so K = 0.287 MJ/m³. In our tests on insulators semilocal functionals have missed by as much as this K, so which direction is easiest is in some doubt.", "In meV per magnetic atom, the energy along a less that along c is made of +0.131 from spin–orbit coupling in second variation and −0.061 from the dipolar fields between the atoms (without a sample's shape). Half the change in each element's spin–orbit energy is Zn −0.003, Mn +0.128, O +0.005. That splits what two elements cause together equally between them, and would add up to the first part if second order were exact.", "Orbital moments are means over a site's atoms, projected on orthogonalised (Löwdin) atomic orbitals, in second variation, and positive where parallel to the atom's spin.", "The dipolar part is summed over the spin density of the run without spin–orbit coupling. It leaves out each atom's field on itself, taking an atom to be all the points that lie nearest to it. With touching spheres as the atoms, it would be −0.054 meV per magnetic atom, in place of −0.061.", "In its projected form, r²SCAN sees the spin density only along the direction that is being tested, so a tilt of the spins away from that direction has no exchange field. Symmetry lets the spins cant when they lie along some of these directions. The projected form leaves out the energy of that canting, which can exceed the whole anisotropy, and reverse its sign. Second variation in the multicollinear form, which includes canting but can also give an ion a false anisotropy, above all one of spin ½, would make the whole energy along a less that along c +0.070 meV per magnetic atom, in place of +0.070.", "The finest k-mesh has 400 points, with a smearing of 0.05 eV. The directions are compared by their free energies at that smearing. The PAW data and the cutoff, of 594 eV, are the defaults of the DFT code."]}, "run_times": {"this_property": ["r²SCAN single point (22 atoms, 50 k-points, spin-polarised): 30 s on 4 vCPUs (Intel Xeon).", "NumPy and SciPy, dipolar sum over the spin density: 27 s on 4 vCPUs (Intel Xeon).", "r²SCAN single point with force-theorem magnetic anisotropy, continued from the converged state, 3 runs (22 atoms, 50 k-points, spin-polarised): from 76 s to 5.1 min (400-point k-mesh for the non-self-consistent bands) on 4 vCPUs (Intel Xeon), summing to 11 min.", "Together these used 48 vCPU-minutes."]}}